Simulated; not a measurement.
{"formula": "Na2BiPuO6", "space_group": "R3", "property": "band gap", "method": {"name": "HSE06, without phonons or spin–orbit coupling", "program": "dft", "known_error": "We have no test on such magnets, and in our tests on four magnetic dioxides of actinides HSE06 missed the measured gap by 0.3 eV on average."}, "notes": ["Whether the gap is direct is judged in the zone of the magnetic cell, which is twice as large as the crystal's primitive cell and folds its bands.", "Spin–orbit coupling, which is left out, may narrow this gap.", "In our tests on 266 insulators with bismuth, it took 0.45 eV off the gap in the median, and up to 1.7.", "HSE06 with spin–orbit coupling isn't set up here for magnets.", "The remaining notes are on the crystal's structure and ground state.", "A partly filled 5f shell has several states in r²SCAN, and a calculation can end in one that is up to 0.1 eV per atom above the lowest, with another gap and another ranking of the magnetic orders.", "r²SCAN puts the filled 5f levels of plutonium too high and the empty ones too low, so the real gap may be much wider than r²SCAN's, as it was by 1.5 to 2 eV in our tests of three dioxides.", "The ground state's two gaps alone don't show whether spin–orbit coupling has inverted the bands.", "r²SCAN can choose the wrong magnetic order, or give one to a crystal that really has none."], "caution": "The crystal's structure or ground state is in some doubt; see the notes after the results.", "structure": {"cell": {"a": 5.786, "c": 14.779}, "sites": [["Na", "3a", 0, 0, 0], ["Na", "3a", 0, 0, 0.4946], ["Bi", "3a", 0, 0, 0.2235], ["Pu", "3a", 0, 0, 0.7185], ["O", "9b", 0.0203, 0.4076, 0.4594], ["O", "9b", 0.0778, 0.7101, 0.3037]], "relaxed_in": "r²SCAN", "starting_structure": "a calculated one from the Alexandria database"}, "values": {"band_gap_eV": 1.77, "gap_type": "indirect", "least_direct_gap_eV": 1.82, "band_gap_with_spin_orbit_eV": null}, "ground_state": {"method": "r²SCAN", "program": "dft", "energy_above_hull_meV_per_atom": 49, "band_gap_eV": 1.1, "band_gap_with_spin_orbit_eV": 0.74, "magnetic_order": "antiferromagnetic"}, "notes_on_the_results": {"notes": ["The remaining notes are on the crystal's structure and ground state.", "The ground state's moments on plutonium are the spins alone, without the orbital moments that spin–orbit coupling brings. The real moments on plutonium, and their order, may be quite different, or they may vanish."]}, "run_times": {"this_property": ["HSE06 single point with band energies (20 atoms, 24 k-points, bands at 6 k-points, spin-polarised): 12 min on 16 vCPUs (AMD EPYC).", "PBEsol+U single point, 2 runs (20 atoms, 12 k-points, spin-polarised): 22 to 29 s each on 4 vCPUs (AMD EPYC).", "PBEsol+U search for the lowest filling of the orbitals (20 atoms, 12 k-points, spin-polarised, light settings): 14 s on 4 vCPUs (AMD EPYC).", "HSE06 single point (20 atoms, 24 k-points, spin-polarised): 6.6 min on 16 vCPUs (AMD EPYC).", "Together these used 5.0 vCPU-hours."]}}